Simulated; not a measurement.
{"material": "PdSn on GaN(000-1)", "family": "contacts to nitride semiconductors", "design": {"semiconductor": "GaN", "face": "(000-1)", "contact": "PdSn"}, "name": "PdSn on GaN(000-1)", "semiconductor": "GaN", "semiconductor_face": "(000-1)", "contact": "PdSn", "contact_structure": "relaxed from COD 9008938", "contact_space_group": "Pnma", "spin": "none, so any magnetic order is left out", "terminating_element": null, "segregated_element": null, "method": "Periodic cells of alternating semiconductor and contact, each with two interfaces and its own orientation of the contact, which takes the strain. The learned potential PET-MAD chose each cell's endings and arrangement. Our DFT code then relaxed all but the semiconductor's middle in r²SCAN (PAW, 480 eV). A barrier joins r²SCAN's Fermi level to the bulk's HSE06 band edges through the electrostatic potential in that middle, with spin–orbit coupling in the valence edge. It is the named face's, and the interface energy is the mean of that face's and the opposite one's. The interface energy is against the bulk semiconductor and the strained contact, whose strain energy is the learned potential's, at the chemical potentials given, which are in the middle of any range that is left free, and against the pure element for any added atoms. That with no reservoir has each cell at the potentials that favour it least, of those that the two crystals allow. A relaxation has settled once its forces are under 0.12 eV/Å and the next step promises under 0.03 eV, or once they are under 0.35 eV/Å and two steps have gained under 0.03 eV.", "check_against_measurements": {"summary": "This method failed its comparison with measurements on such contacts. Against published electron barriers of 13 contacts on GaN and AlN, it was 1.16 eV off (root mean square), though studies of n-type and p-type layers differ by more than that among themselves. Within one study, the difference between two contacts was 1.00 eV off, which is worse than the 0.42 eV of predicting none. AlGaN₂, BN, most compounds and interface energies are unchecked. That comparison came before the search was made to favour stoichiometric faces, and a rerun of most of its cases was still worse than predicting none. The calculated gaps of GaN and AlN are 3.15 and 5.61 eV, against a measured 3.43 (Liu et al., MRS Proceedings) and 6.02 (Physical Review B 82, 075208, 2010). So these values are this method's, and aren't known to be a real contact's.", "properties": {}}, "notes": ["on this polar face the barrier is rough, as the potential's slope in the semiconductor's middle is followed in a straight line to the face", "every interface is clean and at 0 K; the search lets the outer 3 to 4 Å of each crystal mix, which for a reactive metal can take up most or all of the contact, as that may be only 11 Å thick", "the search is short and can miss the lowest arrangement, and the barriers have no image lowering or band bending", "the k-mesh is shifted to leave out the zone's centre, so states at a band's very edge aren't sampled; a negative barrier means that the Fermi level lies in the band, and its size is rough", "VASP supplied the band edges' small steps from the k-mesh to the true extrema, and the spin–orbit shift", "in choosing the cells, any more or less N than a stoichiometric face has was priced at whichever end of the semiconductor's range of chemical potentials favours it least", "the search could add or remove outer atoms, so the element that meets the contact needn't be the one that usually ends this face"], "electron_barrier_eV": 1.68, "hole_barrier_eV": 1.47, "hse06_band_gap_eV": 3.15, "interface_energy_J_per_m2": 1.76, "interface_energy_with_no_reservoir_J_per_m2": 1.96, "values_are": "means over the cells", "cells_without_a_result": 0, "barrier_standard_error_eV": 0.39, "barrier_standard_error_is": "from these cells' scatter", "chemical_potentials_against_the_elements_eV": {"Ga": -0.65, "N": -0.65, "Pd": -0.57, "Sn": -0.57}, "cells": [{"contact_face": "(100)", "contact_strains_percent": [-1.2, -6.3], "area_angstrom2": 70.4, "formula": "Ga72N72Pd25Sn24", "electron_barrier_eV": 1.29, "hole_barrier_eV": 1.86, "interface_energy_J_per_m2": 1.75, "rough_electron_barrier_at_the_opposite_face_eV": 0.97, "k_mesh": [4, 2, 1], "largest_force_eV_per_angstrom": 0.113, "relaxation_settled": true, "thickest_mixed_layer_angstrom": 0.0, "contact_atoms": 49, "contact_atoms_over_3.6_angstrom_from_the_semiconductors": 32, "structure_from_the_learned_potential": {"lattice_angstrom": [[6.377, 0.0, 0.0], [0.0, 11.045, 0.0], [-1.533, -0.013, 37.165]], "species": ["Pd", "Pd", "Pd", "Sn", "Sn", "Sn", "Sn", "Sn", "Sn", "Pd", "Pd", "Pd", "Pd", "Pd", "Pd", "Ga", "Ga", "Ga", "Ga", "Ga", "Ga", "Ga", "Ga", "N", "N", "N", "N", "N", "N", "N", "N", "Ga", "Ga", "Ga", "Ga", "Ga", "Ga", "Ga", "Ga", "N", "N", "N", "N", "N", "N", "N", "N", "Ga", "Ga", "Ga", "Ga", "Ga", "Ga", "Ga", "Ga", "N", "N", "N", "N", "N", "N", "N", "N", "Ga", "Ga", "Ga", "Ga", "Ga", "Ga", "Ga", "Ga", "N", "N", "N", "N", "N", "N", "N", "N", "Ga", "Ga", "Ga", "Ga", "Ga", "Ga", "Ga", "Ga", "N", "N", "N", "N", "N", "N", "N", "N", "Ga", "Ga", "Ga", "Ga", "Ga", "Ga", "Ga", "Ga", "N", "N", "N", "N", "N", "N", "N", "N", "Ga", "Ga", "Ga", "Ga", "Ga", "Ga", "Ga", "Ga", "N", "N", "N", "N", "N", "N", "N", "N", "Ga", "Ga", "Ga", "Ga", "Ga", "Ga", "Ga", "Ga", "N", "N", "N", "N", "N", "N", "N", "N", "Ga", "Ga", "Ga", "Ga", "Ga", "Ga", "Ga", "Ga", "N", "N", "N", "N", "N", "N", "N", "N", "Pd", "Sn", "Sn", "Sn", "Sn", "Sn", "Pd", "Sn", "Pd", "Pd", "Pd", "Pd", "Pd", "Sn", "Sn", "Sn", "Sn", "Sn", "Sn", "Pd", "Pd", "Pd", "Pd", "Pd", "Pd", "Sn", "Sn", "Sn", "Sn", "Sn", "Sn", "Pd", "Pd", "Pd"], "cartesian_positions_angstrom": [[4.126, 5.599, -16.013], [4.105, 1.743, -15.862], [4.108, 9.418, -15.774], [1.545, 5.577, -15.076], [1.544, 1.954, -14.759], [1.544, 9.202, -14.69], [4.941, 7.464, -13.901], [4.919, 3.718, -13.885], [4.928, 0.05, -13.588], [3.322, 5.61, -13.116], [1.012, 7.165, -12.967], [1.161, 0.07, -12.89], [1.042, 3.992, -12.962], [3.278, 1.992, -12.765], [3.278, 9.131, -12.714], [0.062, 5.526, -10.836], [3.142, 0.025, -10.76], [1.629, 2.757, -10.748], [1.604, 8.274, -10.731], [4.737, 2.736, -10.711], [4.769, 8.289, -10.697], [0.008, -0.0, -10.654], [3.182, 5.519, -10.66], [6.356, 3.666, -10.135], [4.824, 6.436, -10.121], [6.373, 9.191, -10.085], [4.774, 0.892, -10.064], [3.176, 9.223, -10.031], [1.583, 0.942, -10.006], [1.6, 6.444, -10.017], [3.191, 3.689, -10.01], [6.373, 3.678, -8.128], [4.8, 6.434, -8.122], [6.378, 9.196, -8.094], [4.777, 0.91, -8.087], [1.593, 0.927, -8.057], [3.184, 9.207, -8.064], [1.594, 6.439, -8.075], [3.189, 3.681, -8.064], [4.784, 8.273, -7.48], [3.203, 5.53, -7.468], [4.789, 2.753, -7.474], [6.372, 11.034, -7.467], [1.589, 8.283, -7.459], [6.376, 5.509, -7.476], [3.187, 0.0, -7.452], [1.583, 2.77, -7.462], [-0.001, 5.517, -5.511], [1.592, 8.283, -5.499], [-0.002, -0.003, -5.503], [1.59, 2.767, -5.501], [3.195, 5.525, -5.506], [4.785, 8.278, -5.509], [3.19, 0.001, -5.493], [4.787, 2.76, -5.508], [4.786, 6.442, -4.877], [6.374, 9.202, -4.876], [4.783, 0.921, -4.874], [6.374, 3.682, -4.873], [1.594, 6.439, -4.88], [3.19, 9.201, -4.878], [1.591, 0.921, -4.877], [3.19, 3.681, -4.88], [4.783, 6.443, -2.917], [6.377, 9.204, -2.917], [4.783, 0.92, -2.917], [6.377, 3.682, -2.917], [1.594, 6.443, -2.917], [3.188, 9.204, -2.917], [1.594, 0.92, -2.917], [3.188, 3.682, -2.917], [0.0, 5.522, -2.277], [1.594, 8.284, -2.277], [0.0, 0.0, -2.277], [1.594, 2.761, -2.277], [3.188, 5.522, -2.277], [4.783, 8.284, -2.277], [3.188, 0.0, -2.277], [4.783, 2.761, -2.277], [0.0, 5.522, -0.32], [1.594, 8.284, -0.32], [0.0, 0.0, -0.32], [1.594, 2.761, -0.32], [3.188, 5.522, -0.32], [4.783, 8.284, -0.32], [3.188, 0.0, -0.32], [4.783, 2.761, -0.32], [4.783, 6.443, 0.32], [6.377, 9.204, 0.32], [4.783, 0.92, 0.32], [6.377, 3.682, 0.32], [1.594, 6.443, 0.32], [3.188, 9.204, 0.32], [1.594, 0.92, 0.32], [3.188, 3.682, 0.32], [4.783, 6.443, 2.277], [6.377, 9.204, 2.277], [4.783, 0.92, 2.277], [6.377, 3.682, 2.277], [1.594, 6.443, 2.277], [3.188, 9.204, 2.277], [1.594, 0.92, 2.277], [3.188, 3.682, 2.277], [0.0, 5.522, 2.917], [1.594, 8.284, 2.917], [0.0, 0.0, 2.917], [1.594, 2.761, 2.917], [3.188, 5.522, 2.917], [4.783, 8.284, 2.917], [3.188, 0.0, 2.917], [4.783, 2.761, 2.917], [0.004, 5.526, 4.865], [1.597, 8.29, 4.869], [-0.003, 0.002, 4.869], [1.596, 2.76, 4.867], [3.188, 5.525, 4.868], [4.786, 8.288, 4.87], [3.188, 0.002, 4.869], [4.783, 2.764, 4.87], [4.785, 6.444, 5.502], [6.38, 9.209, 5.516], [4.779, 0.921, 5.515], [6.381, 3.684, 5.501], [1.594, 6.45, 5.507], [3.191, 9.209, 5.516], [1.591, 0.917, 5.515], [3.185, 3.683, 5.506], [0.014, 3.683, 7.446], [4.785, 6.44, 7.447], [1.598, 6.462, 7.456], [4.774, 0.922, 7.467], [1.58, 0.91, 7.466], [3.196, 9.211, 7.469], [3.18, 3.685, 7.457], [0.006, 9.214, 7.469], [4.79, 2.772, 8.065], [3.184, 5.534, 8.079], [0.008, 5.525, 8.089], [1.592, 2.742, 8.098], [4.79, 8.278, 8.091], [1.604, 8.301, 8.116], [3.178, 0.005, 8.133], [6.357, 0.005, 8.136], [4.789, 2.823, 9.997], [0.016, 5.521, 10.034], [4.841, 8.255, 10.028], [3.178, 5.522, 10.032], [1.613, 2.719, 10.055], [1.604, 8.329, 10.073], [3.159, 0.019, 10.088], [6.324, 11.031, 10.1], [3.181, 3.688, 10.587], [0.032, 3.68, 10.668], [4.783, 6.409, 10.672], [1.602, 6.478, 10.674], [4.731, 0.997, 10.704], [3.254, 9.209, 10.694], [0.004, 9.197, 10.713], [1.544, 0.875, 10.783], [3.09, 3.912, 12.733], [4.488, 1.624, 12.777], [3.755, 9.1, 12.778], [0.47, 3.619, 12.824], [1.411, 6.661, 12.827], [4.743, 6.284, 12.876], [0.072, 9.022, 12.958], [1.174, 0.458, 12.99], [4.902, 10.893, 14.616], [4.994, 3.939, 14.736], [2.578, 1.93, 14.757], [2.684, 5.567, 14.88], [2.262, 9.445, 14.824], [6.245, 8.947, 15.763], [-0.001, 1.876, 15.854], [0.159, 5.656, 16.023], [3.284, 7.508, 16.541], [3.223, 0.079, 16.628], [3.22, 3.725, 16.743], [5.731, 7.498, 17.932], [5.741, -0.057, 17.705], [5.784, 3.676, 17.896], [1.702, 9.286, 17.814], [1.72, 1.819, 17.932], [1.796, 5.618, 18.1], [4.137, 9.338, 19.155], [4.272, 1.768, 19.139], [4.336, 5.575, 19.127], [1.2, 7.571, 19.923], [1.01, 0.003, 19.895], [1.186, 3.627, 19.924], [4.909, 7.519, 20.995], [4.922, 0.019, 21.19], [4.878, 3.64, 21.011]]}, "structure_relaxed_in_r2scan": {"lattice_angstrom": [[6.377, 0.0, 0.0], [0.0, 11.045, 0.0], [-1.569, -0.048, 37.129]], "species": ["Pd", "Pd", "Pd", "Sn", "Sn", "Sn", "Sn", "Sn", "Sn", "Pd", "Pd", "Pd", "Pd", "Pd", "Pd", "Ga", "Ga", "Ga", "Ga", "Ga", "Ga", "Ga", "Ga", "N", "N", "N", "N", "N", "N", "N", "N", "Ga", "Ga", "Ga", "Ga", "Ga", "Ga", "Ga", "Ga", "N", "N", "N", "N", "N", "N", "N", "N", "Ga", "Ga", "Ga", "Ga", "Ga", "Ga", "Ga", "Ga", "N", "N", "N", "N", "N", "N", "N", "N", "Ga", "Ga", "Ga", "Ga", "Ga", "Ga", "Ga", "Ga", "N", "N", "N", "N", "N", "N", "N", "N", "Ga", "Ga", "Ga", "Ga", "Ga", "Ga", "Ga", "Ga", "N", "N", "N", "N", "N", "N", "N", "N", "Ga", "Ga", "Ga", "Ga", "Ga", "Ga", "Ga", "Ga", "N", "N", "N", "N", "N", "N", "N", "N", "Ga", "Ga", "Ga", "Ga", "Ga", "Ga", "Ga", "Ga", "N", "N", "N", "N", "N", "N", "N", "N", "Ga", "Ga", "Ga", "Ga", "Ga", "Ga", "Ga", "Ga", "N", "N", "N", "N", "N", "N", "N", "N", "Ga", "Ga", "Ga", "Ga", "Ga", "Ga", "Ga", "Ga", "N", "N", "N", "N", "N", "N", "N", "N", "Pd", "Sn", "Sn", "Sn", "Sn", "Sn", "Pd", "Sn", "Pd", "Pd", "Pd", "Pd", "Pd", "Sn", "Sn", "Sn", "Sn", "Sn", "Sn", "Pd", "Pd", "Pd", "Pd", "Pd", "Pd", "Sn", "Sn", "Sn", "Sn", "Sn", "Sn", "Pd", "Pd", "Pd"], "cartesian_positions_angstrom": [[4.122, 5.637, -15.98], [4.097, 1.809, -15.868], [4.112, 9.428, -15.745], [1.55, 5.596, -15.046], [1.533, 2.021, -14.722], [1.519, 9.223, -14.662], [4.912, 7.51, -13.931], [4.912, 3.709, -13.942], [4.924, 0.073, -13.629], [3.342, 5.622, -13.114], [0.978, 7.152, -12.945], [1.144, 0.117, -12.9], [1.015, 4.063, -12.903], [3.294, 1.999, -12.778], [3.262, 9.17, -12.729], [0.071, 5.533, -10.827], [3.138, 0.048, -10.794], [1.641, 2.74, -10.769], [1.611, 8.275, -10.741], [4.736, 2.735, -10.734], [4.774, 8.282, -10.717], [-0.013, -0.003, -10.684], [3.152, 5.508, -10.666], [6.362, 3.665, -10.15], [4.813, 6.426, -10.131], [6.374, 9.189, -10.092], [4.768, 0.896, -10.058], [3.187, 9.229, -10.053], [1.57, 0.931, -10.011], [1.599, 6.453, -9.997], [3.191, 3.685, -10.008], [6.38, 3.675, -8.144], [4.796, 6.429, -8.136], [6.378, 9.196, -8.11], [4.777, 0.91, -8.099], [1.588, 0.919, -8.071], [3.189, 9.209, -8.084], [1.592, 6.443, -8.067], [3.192, 3.675, -8.071], [4.785, 8.27, -7.484], [3.202, 5.526, -7.465], [4.796, 2.753, -7.472], [6.369, 11.03, -7.462], [1.593, 8.29, -7.459], [6.373, 5.506, -7.475], [3.187, -0.001, -7.452], [1.585, 2.766, -7.462], [-0.003, 5.516, -5.513], [1.593, 8.287, -5.501], [-0.004, -0.005, -5.505], [1.589, 2.765, -5.504], [3.196, 5.525, -5.507], [4.785, 8.278, -5.515], [3.189, 0.001, -5.498], [4.789, 2.76, -5.511], [4.787, 6.443, -4.874], [6.374, 9.202, -4.873], [4.784, 0.921, -4.872], [6.376, 3.682, -4.871], [1.594, 6.441, -4.88], [3.192, 9.202, -4.876], [1.591, 0.921, -4.875], [3.191, 3.681, -4.879], [4.783, 6.443, -2.917], [6.377, 9.204, -2.917], [4.783, 0.92, -2.917], [6.377, 3.682, -2.917], [1.594, 6.443, -2.917], [3.188, 9.204, -2.917], [1.594, 0.92, -2.917], [3.188, 3.682, -2.917], [0.0, 5.522, -2.277], [1.594, 8.284, -2.277], [0.0, 0.0, -2.277], [1.594, 2.761, -2.277], [3.188, 5.522, -2.277], [4.783, 8.284, -2.277], [3.188, 0.0, -2.277], [4.783, 2.761, -2.277], [0.0, 5.522, -0.32], [1.594, 8.284, -0.32], [0.0, 0.0, -0.32], [1.594, 2.761, -0.32], [3.188, 5.522, -0.32], [4.783, 8.284, -0.32], [3.188, 0.0, -0.32], [4.783, 2.761, -0.32], [4.783, 6.443, 0.32], [6.377, 9.204, 0.32], [4.783, 0.92, 0.32], [6.377, 3.682, 0.32], [1.594, 6.443, 0.32], [3.188, 9.204, 0.32], [1.594, 0.92, 0.32], [3.188, 3.682, 0.32], [4.783, 6.443, 2.277], [6.377, 9.204, 2.277], [4.783, 0.92, 2.277], [6.377, 3.682, 2.277], [1.594, 6.443, 2.277], [3.188, 9.204, 2.277], [1.594, 0.92, 2.277], [3.188, 3.682, 2.277], [0.0, 5.522, 2.917], [1.594, 8.284, 2.917], [0.0, 0.0, 2.917], [1.594, 2.761, 2.917], [3.188, 5.522, 2.917], [4.783, 8.284, 2.917], [3.188, 0.0, 2.917], [4.783, 2.761, 2.917], [0.008, 5.527, 4.867], [1.601, 8.292, 4.87], [0.001, 0.004, 4.871], [1.602, 2.76, 4.87], [3.193, 5.525, 4.871], [4.79, 8.288, 4.872], [3.191, 0.003, 4.871], [4.787, 2.765, 4.873], [4.791, 6.445, 5.5], [6.384, 9.211, 5.512], [4.783, 0.923, 5.514], [6.387, 3.686, 5.5], [1.6, 6.453, 5.504], [3.196, 9.21, 5.512], [1.595, 0.918, 5.514], [3.192, 3.684, 5.509], [0.028, 3.682, 7.449], [4.796, 6.439, 7.45], [1.609, 6.461, 7.456], [4.783, 0.925, 7.47], [1.59, 0.912, 7.469], [3.205, 9.212, 7.467], [3.193, 3.685, 7.466], [0.015, 9.215, 7.467], [4.808, 2.774, 8.069], [3.195, 5.535, 8.076], [0.022, 5.524, 8.086], [1.605, 2.742, 8.102], [4.8, 8.28, 8.083], [1.613, 8.302, 8.11], [3.188, 0.004, 8.128], [6.367, 0.005, 8.127], [4.812, 2.828, 10.01], [0.038, 5.524, 10.038], [4.853, 8.261, 10.026], [3.193, 5.524, 10.037], [1.636, 2.727, 10.069], [1.612, 8.335, 10.073], [3.174, 0.019, 10.09], [6.334, 11.032, 10.096], [3.206, 3.692, 10.584], [0.064, 3.689, 10.692], [4.803, 6.416, 10.656], [1.618, 6.488, 10.676], [4.742, 0.994, 10.701], [3.266, 9.211, 10.698], [0.014, 9.202, 10.709], [1.56, 0.871, 10.775], [3.141, 3.92, 12.74], [4.569, 1.62, 12.784], [3.721, 9.045, 12.784], [0.495, 3.662, 12.877], [1.434, 6.688, 12.836], [4.782, 6.255, 12.86], [0.046, 9.022, 12.959], [1.134, 0.495, 12.964], [4.827, 10.857, 14.612], [4.958, 3.856, 14.794], [2.569, 1.915, 14.711], [2.631, 5.516, 14.881], [2.227, 9.484, 14.807], [6.206, 8.928, 15.743], [0.015, 1.831, 15.835], [0.11, 5.68, 15.972], [3.249, 7.504, 16.534], [3.185, 0.086, 16.647], [3.163, 3.694, 16.73], [5.707, 7.491, 17.927], [5.705, -0.059, 17.705], [5.736, 3.69, 17.851], [1.643, 9.276, 17.801], [1.668, 1.818, 17.962], [1.74, 5.613, 18.068], [4.122, 9.314, 19.174], [4.244, 1.772, 19.129], [4.283, 5.578, 19.1], [1.162, 7.572, 19.899], [0.973, -0.024, 19.887], [1.135, 3.646, 19.889], [4.888, 7.479, 21.01], [4.892, 0.04, 21.188], [4.86, 3.657, 20.976]]}}, {"contact_face": "(001)", "contact_strains_percent": [4.0, -6.3], "area_angstrom2": 70.4, "formula": "Ga72N72Pd32Sn27", "electron_barrier_eV": 2.08, "hole_barrier_eV": 1.08, "interface_energy_J_per_m2": 1.78, "rough_electron_barrier_at_the_opposite_face_eV": 1.18, "k_mesh": [4, 2, 1], "largest_force_eV_per_angstrom": 0.085, "relaxation_settled": true, "thickest_mixed_layer_angstrom": 0.0, "contact_atoms": 59, "contact_atoms_over_3.6_angstrom_from_the_semiconductors": 40, "structure_from_the_learned_potential": {"lattice_angstrom": [[6.377, 0.0, 0.0], [0.0, 11.045, 0.0], [1.568, -3.743, 39.601]], "species": ["Pd", "Pd", "Pd", "Sn", "Sn", "Sn", "Sn", "Sn", "Sn", "Pd", "Pd", "Pd", "Pd", "Pd", "Pd", "Pd", "Pd", "Ga", "Ga", "Ga", "Ga", "Ga", "Ga", "Ga", "Ga", "N", "N", "N", "N", "N", "N", "N", "N", "Ga", "Ga", "Ga", "Ga", "Ga", "Ga", "Ga", "Ga", "N", "N", "N", "N", "N", "N", "N", "N", "Ga", "Ga", "Ga", "Ga", "Ga", "Ga", "Ga", "Ga", "N", "N", "N", "N", "N", "N", "N", "N", "Ga", "Ga", "Ga", "Ga", "Ga", "Ga", "Ga", "Ga", "N", "N", "N", "N", "N", "N", "N", "N", "Ga", "Ga", "Ga", "Ga", "Ga", "Ga", "Ga", "Ga", "N", "N", "N", "N", "N", "N", "N", "N", "Ga", "Ga", "Ga", "Ga", "Ga", "Ga", "Ga", "Ga", "N", "N", "N", "N", "N", "N", "N", "N", "Ga", "Ga", "Ga", "Ga", "Ga", "Ga", "Ga", "Ga", "N", "N", "N", "N", "N", "N", "N", "N", "Ga", "Ga", "Ga", "Ga", "Ga", "Ga", "Ga", "Ga", "N", "N", "N", "N", "N", "N", "N", "N", "Ga", "Ga", "Ga", "Ga", "Ga", "Ga", "Ga", "Ga", "N", "N", "N", "N", "N", "N", "N", "N", "Sn", "Sn", "Sn", "Sn", "Pd", "Pd", "Pd", "Pd", "Pd", "Pd", "Sn", "Sn", "Sn", "Sn", "Sn", "Pd", "Pd", "Pd", "Pd", "Pd", "Pd", "Sn", "Sn", "Sn", "Sn", "Sn", "Sn", "Pd", "Pd", "Pd", "Pd", "Pd", "Pd", "Sn", "Sn", "Sn", "Sn", "Sn", "Sn", "Pd", "Pd", "Pd"], "cartesian_positions_angstrom": [[-0.01, 5.519, -15.926], [0.134, 1.922, -15.919], [0.147, 9.22, -15.886], [4.674, 0.046, -15.264], [4.66, 7.434, -14.957], [4.584, 3.671, -14.959], [2.124, 1.725, -14.091], [2.126, 9.374, -14.04], [1.408, 5.488, -13.691], [0.291, 0.04, -13.365], [0.16, 3.064, -13.001], [0.231, 7.92, -12.975], [5.207, 5.518, -12.988], [4.451, 9.639, -12.864], [3.092, 7.223, -12.727], [4.35, 1.316, -12.8], [3.101, 3.785, -12.671], [6.375, 11.031, -10.825], [3.254, 11.039, -10.765], [1.579, 8.24, -10.727], [1.579, 2.774, -10.735], [4.784, 8.264, -10.728], [4.804, 2.768, -10.716], [6.334, 5.527, -10.683], [3.206, 5.531, -10.668], [1.621, 0.909, -10.163], [3.163, 9.203, -10.077], [6.382, 9.203, -10.077], [4.822, 0.918, -10.041], [3.192, 3.674, -10.037], [1.575, 6.405, -10.04], [-0.001, 3.686, -10.029], [4.772, 6.457, -9.988], [1.602, 0.91, -8.153], [0.003, 9.206, -8.107], [3.182, 9.205, -8.103], [4.795, 0.914, -8.087], [1.587, 6.432, -8.073], [-0.001, 3.678, -8.067], [3.189, 3.676, -8.062], [4.779, 6.449, -8.041], [3.187, 0.001, -7.485], [1.594, 2.742, -7.478], [0.018, -0.001, -7.482], [1.592, 8.278, -7.472], [4.783, 2.754, -7.457], [4.78, 8.298, -7.464], [3.182, 5.516, -7.449], [6.373, 5.516, -7.444], [0.001, 5.521, -5.489], [1.594, 8.285, -5.508], [0.008, -0.001, -5.516], [1.595, 2.751, -5.509], [3.186, 5.521, -5.491], [4.783, 8.293, -5.502], [3.187, 0.0, -5.517], [4.784, 2.756, -5.497], [4.781, 6.447, -4.874], [6.379, 9.206, -4.877], [4.785, 0.913, -4.881], [6.38, 3.676, -4.875], [1.593, 6.445, -4.872], [3.186, 9.207, -4.878], [1.597, 0.916, -4.876], [3.186, 3.676, -4.876], [4.783, 6.443, -2.917], [6.377, 9.204, -2.917], [4.783, 0.92, -2.917], [6.377, 3.682, -2.917], [1.594, 6.443, -2.917], [3.188, 9.204, -2.917], [1.594, 0.92, -2.917], [3.188, 3.682, -2.917], [0.0, 5.522, -2.277], [1.594, 8.284, -2.277], [0.0, 0.0, -2.277], [1.594, 2.761, -2.277], [3.188, 5.522, -2.277], [4.783, 8.284, -2.277], [3.188, 0.0, -2.277], [4.783, 2.761, -2.277], [0.0, 5.522, -0.32], [1.594, 8.284, -0.32], [0.0, 0.0, -0.32], [1.594, 2.761, -0.32], [3.188, 5.522, -0.32], [4.783, 8.284, -0.32], [3.188, 0.0, -0.32], [4.783, 2.761, -0.32], [4.783, 6.443, 0.32], [6.377, 9.204, 0.32], [4.783, 0.92, 0.32], [6.377, 3.682, 0.32], [1.594, 6.443, 0.32], [3.188, 9.204, 0.32], [1.594, 0.92, 0.32], [3.188, 3.682, 0.32], [4.783, 6.443, 2.277], [6.377, 9.204, 2.277], [4.783, 0.92, 2.277], [6.377, 3.682, 2.277], [1.594, 6.443, 2.277], [3.188, 9.204, 2.277], [1.594, 0.92, 2.277], [3.188, 3.682, 2.277], [0.0, 5.522, 2.917], [1.594, 8.284, 2.917], [0.0, 0.0, 2.917], [1.594, 2.761, 2.917], [3.188, 5.522, 2.917], [4.783, 8.284, 2.917], [3.188, 0.0, 2.917], [4.783, 2.761, 2.917], [0.0, 5.52, 4.87], [1.596, 8.291, 4.87], [-0.001, 0.005, 4.871], [1.588, 2.762, 4.873], [3.188, 5.523, 4.872], [4.789, 8.283, 4.871], [3.188, 0.006, 4.875], [4.785, 2.768, 4.878], [4.784, 6.442, 5.504], [6.378, 9.211, 5.513], [4.784, 0.922, 5.508], [6.378, 3.686, 5.517], [1.591, 6.451, 5.492], [3.196, 9.204, 5.502], [1.59, 0.92, 5.512], [3.181, 3.681, 5.496], [1.58, 6.453, 7.443], [3.209, 9.204, 7.453], [3.16, 3.666, 7.453], [4.796, 6.427, 7.461], [4.784, 0.936, 7.466], [0.007, 9.223, 7.471], [1.579, 0.93, 7.477], [0.012, 3.69, 7.493], [3.173, 5.524, 8.047], [4.766, 2.778, 8.063], [3.188, 11.044, 8.072], [1.608, 8.299, 8.08], [1.59, 2.746, 8.129], [0.012, 5.54, 8.114], [4.802, 8.27, 8.098], [6.361, 0.008, 8.14], [3.099, 5.49, 9.974], [4.79, 2.876, 10.013], [3.173, 0.026, 10.007], [1.637, 8.278, 10.019], [4.836, 8.225, 10.042], [0.047, 5.484, 10.12], [6.367, 0.047, 10.121], [1.547, 2.754, 10.163], [6.358, 3.685, 10.667], [3.275, 9.21, 10.621], [3.149, 3.695, 10.696], [4.748, 6.367, 10.641], [4.735, 1.002, 10.655], [0.028, 9.202, 10.683], [1.61, 6.495, 10.711], [1.608, 0.871, 10.748], [4.177, 1.602, 12.621], [4.271, 5.72, 12.61], [3.413, 9.198, 12.756], [0.354, 9.167, 12.797], [1.888, 6.912, 12.917], [1.839, 0.386, 12.939], [2.358, 3.717, 13.086], [5.032, 3.656, 14.077], [5.197, 10.792, 14.209], [5.188, 7.585, 14.22], [0.568, 5.408, 14.573], [0.572, 1.938, 14.579], [2.812, 7.373, 15.543], [2.81, 10.998, 15.55], [2.993, 3.673, 15.742], [4.874, 1.744, 16.363], [4.877, 5.587, 16.364], [4.738, 9.194, 16.52], [1.667, 1.83, 17.188], [1.66, 5.512, 17.192], [1.73, 9.181, 17.223], [6.164, -0.07, 17.844], [6.114, 3.668, 17.852], [6.154, 7.406, 17.842], [3.715, 1.806, 18.916], [3.7, 5.532, 18.921], [3.669, 9.165, 19.018], [1.766, 11.065, 19.655], [1.777, 3.652, 19.634], [1.732, 7.31, 19.665], [4.972, 11.024, 20.463], [4.922, 3.678, 20.455], [5.013, 7.322, 20.482], [0.449, 1.846, 21.155], [0.501, 5.449, 21.201], [0.515, 9.206, 21.171], [2.984, 11.091, 22.231], [2.944, 3.59, 22.247], [2.983, 7.33, 22.201], [4.917, 1.854, 23.028], [4.847, 5.412, 22.99], [4.85, 9.226, 22.945]]}, "structure_relaxed_in_r2scan": {"lattice_angstrom": [[6.377, 0.0, 0.0], [0.0, 11.045, 0.0], [1.587, -3.746, 39.573]], "species": ["Pd", "Pd", "Pd", "Sn", "Sn", "Sn", "Sn", "Sn", "Sn", "Pd", "Pd", "Pd", "Pd", "Pd", "Pd", "Pd", "Pd", "Ga", "Ga", "Ga", "Ga", "Ga", "Ga", "Ga", "Ga", "N", "N", "N", "N", "N", "N", "N", "N", "Ga", "Ga", "Ga", "Ga", "Ga", "Ga", "Ga", "Ga", "N", "N", "N", "N", "N", "N", "N", "N", "Ga", "Ga", "Ga", "Ga", "Ga", "Ga", "Ga", "Ga", "N", "N", "N", "N", "N", "N", "N", "N", "Ga", "Ga", "Ga", "Ga", "Ga", "Ga", "Ga", "Ga", "N", "N", "N", "N", "N", "N", "N", "N", "Ga", "Ga", "Ga", "Ga", "Ga", "Ga", "Ga", "Ga", "N", "N", "N", "N", "N", "N", "N", "N", "Ga", "Ga", "Ga", "Ga", "Ga", "Ga", "Ga", "Ga", "N", "N", "N", "N", "N", "N", "N", "N", "Ga", "Ga", "Ga", "Ga", "Ga", "Ga", "Ga", "Ga", "N", "N", "N", "N", "N", "N", "N", "N", "Ga", "Ga", "Ga", "Ga", "Ga", "Ga", "Ga", "Ga", "N", "N", "N", "N", "N", "N", "N", "N", "Ga", "Ga", "Ga", "Ga", "Ga", "Ga", "Ga", "Ga", "N", "N", "N", "N", "N", "N", "N", "N", "Sn", "Sn", "Sn", "Sn", "Pd", "Pd", "Pd", "Pd", "Pd", "Pd", "Sn", "Sn", "Sn", "Sn", "Sn", "Pd", "Pd", "Pd", "Pd", "Pd", "Pd", "Sn", "Sn", "Sn", "Sn", "Sn", "Sn", "Pd", "Pd", "Pd", "Pd", "Pd", "Pd", "Sn", "Sn", "Sn", "Sn", "Sn", "Sn", "Pd", "Pd", "Pd"], "cartesian_positions_angstrom": [[0.03, 5.562, -15.913], [0.124, 1.838, -15.931], [0.148, 9.285, -15.91], [4.658, 0.044, -15.262], [4.722, 7.494, -14.95], [4.671, 3.623, -14.943], [2.15, 1.761, -14.143], [2.14, 9.36, -14.082], [1.434, 5.487, -13.67], [0.335, 0.052, -13.384], [0.199, 3.054, -13.009], [0.256, 7.921, -13.0], [5.207, 5.509, -13.021], [4.471, 9.66, -12.895], [3.11, 7.248, -12.736], [4.376, 1.313, -12.808], [3.106, 3.769, -12.665], [6.366, 11.034, -10.848], [3.254, 11.041, -10.752], [1.563, 8.228, -10.75], [1.568, 2.789, -10.747], [4.774, 8.279, -10.753], [4.788, 2.761, -10.707], [6.311, 5.527, -10.702], [3.197, 5.539, -10.712], [1.617, 0.916, -10.164], [3.148, 9.202, -10.082], [6.375, 9.21, -10.082], [4.824, 0.915, -10.026], [3.188, 3.683, -10.03], [1.56, 6.395, -10.041], [-0.02, 3.69, -10.025], [4.759, 6.471, -9.994], [1.598, 0.912, -8.165], [-0.002, 9.204, -8.121], [3.175, 9.201, -8.115], [4.792, 0.914, -8.085], [1.581, 6.427, -8.088], [-0.009, 3.678, -8.075], [3.185, 3.68, -8.072], [4.771, 6.451, -8.057], [3.182, -0.002, -7.482], [1.59, 2.744, -7.475], [0.017, -0.002, -7.477], [1.587, 8.275, -7.471], [4.776, 2.755, -7.448], [4.776, 8.3, -7.461], [3.177, 5.518, -7.443], [6.366, 5.518, -7.441], [-0.003, 5.522, -5.493], [1.591, 8.284, -5.513], [0.007, -0.001, -5.517], [1.592, 2.751, -5.512], [3.182, 5.522, -5.493], [4.78, 8.294, -5.506], [3.184, -0.0, -5.519], [4.78, 2.758, -5.497], [4.778, 6.448, -4.872], [6.377, 9.206, -4.875], [4.783, 0.914, -4.879], [6.378, 3.678, -4.872], [1.59, 6.446, -4.869], [3.183, 9.207, -4.876], [1.595, 0.918, -4.873], [3.183, 3.678, -4.872], [4.783, 6.443, -2.917], [6.377, 9.204, -2.917], [4.783, 0.92, -2.917], [6.377, 3.682, -2.917], [1.594, 6.443, -2.917], [3.188, 9.204, -2.917], [1.594, 0.92, -2.917], [3.188, 3.682, -2.917], [0.0, 5.522, -2.277], [1.594, 8.284, -2.277], [0.0, 0.0, -2.277], [1.594, 2.761, -2.277], [3.188, 5.522, -2.277], [4.783, 8.284, -2.277], [3.188, 0.0, -2.277], [4.783, 2.761, -2.277], [0.0, 5.522, -0.32], [1.594, 8.284, -0.32], [0.0, 0.0, -0.32], [1.594, 2.761, -0.32], [3.188, 5.522, -0.32], [4.783, 8.284, -0.32], [3.188, 0.0, -0.32], [4.783, 2.761, -0.32], [4.783, 6.443, 0.32], [6.377, 9.204, 0.32], [4.783, 0.92, 0.32], [6.377, 3.682, 0.32], [1.594, 6.443, 0.32], [3.188, 9.204, 0.32], [1.594, 0.92, 0.32], [3.188, 3.682, 0.32], [4.783, 6.443, 2.277], [6.377, 9.204, 2.277], [4.783, 0.92, 2.277], [6.377, 3.682, 2.277], [1.594, 6.443, 2.277], [3.188, 9.204, 2.277], [1.594, 0.92, 2.277], [3.188, 3.682, 2.277], [0.0, 5.522, 2.917], [1.594, 8.284, 2.917], [0.0, 0.0, 2.917], [1.594, 2.761, 2.917], [3.188, 5.522, 2.917], [4.783, 8.284, 2.917], [3.188, 0.0, 2.917], [4.783, 2.761, 2.917], [-0.001, 5.521, 4.872], [1.595, 8.292, 4.873], [-0.002, 0.004, 4.874], [1.587, 2.761, 4.875], [3.186, 5.524, 4.876], [4.788, 8.284, 4.874], [3.187, 0.006, 4.878], [4.784, 2.768, 4.88], [4.784, 6.444, 5.499], [6.378, 9.211, 5.515], [4.783, 0.923, 5.504], [6.378, 3.687, 5.511], [1.589, 6.453, 5.49], [3.196, 9.205, 5.502], [1.589, 0.919, 5.512], [3.18, 3.681, 5.491], [1.576, 6.456, 7.441], [3.21, 9.203, 7.455], [3.158, 3.664, 7.45], [4.796, 6.426, 7.458], [4.782, 0.935, 7.464], [0.004, 9.221, 7.476], [1.578, 0.928, 7.479], [0.013, 3.689, 7.488], [3.171, 5.526, 8.028], [4.769, 2.778, 8.052], [3.188, 11.042, 8.075], [1.61, 8.302, 8.082], [1.587, 2.746, 8.123], [0.011, 5.537, 8.112], [4.8, 8.266, 8.101], [6.358, 0.007, 8.138], [3.087, 5.489, 9.953], [4.782, 2.883, 10.002], [3.171, 0.024, 10.013], [1.633, 8.281, 10.026], [4.83, 8.221, 10.049], [0.045, 5.488, 10.127], [6.362, 0.049, 10.12], [1.553, 2.754, 10.168], [6.355, 3.686, 10.669], [3.279, 9.211, 10.646], [3.153, 3.704, 10.681], [4.74, 6.36, 10.652], [4.73, 1.011, 10.665], [0.018, 9.204, 10.679], [1.608, 6.496, 10.697], [1.603, 0.871, 10.732], [4.141, 1.613, 12.609], [4.199, 5.679, 12.585], [3.374, 9.199, 12.777], [0.304, 9.169, 12.791], [1.873, 6.929, 12.911], [1.828, 0.383, 12.93], [2.269, 3.674, 13.179], [5.068, 3.654, 14.026], [5.176, 10.809, 14.208], [5.144, 7.568, 14.195], [0.545, 5.448, 14.614], [0.549, 1.89, 14.63], [2.839, 7.351, 15.537], [2.846, 11.019, 15.534], [3.022, 3.661, 15.746], [4.871, 1.771, 16.402], [4.867, 5.559, 16.397], [4.755, 9.187, 16.526], [1.696, 1.813, 17.187], [1.686, 5.502, 17.181], [1.735, 9.192, 17.15], [6.178, -0.067, 17.848], [6.16, 3.662, 17.878], [6.176, 7.395, 17.825], [3.727, 1.81, 18.939], [3.68, 5.507, 18.94], [3.623, 9.189, 19.009], [1.763, 11.109, 19.676], [1.78, 3.596, 19.689], [1.756, 7.316, 19.638], [4.975, 11.006, 20.45], [4.961, 3.684, 20.453], [5.034, 7.342, 20.425], [0.388, 1.826, 21.236], [0.515, 5.466, 21.173], [0.542, 9.207, 21.14], [3.021, 11.074, 22.275], [3.005, 3.61, 22.266], [3.048, 7.335, 22.172], [4.902, 1.839, 23.217], [4.895, 5.426, 22.972], [4.908, 9.24, 22.928]]}}], "notes_on_the_results": {"notes": ["the search could add or remove atoms at the chemical potentials given, as if from a reservoir, and the interface energy includes what that gained; had the two crystals been their only source, with pure elements left over, the same cells would give 1.96 J/m², or less if those elements reacted in turn"]}, "run_times": ["structure search with the learned potential PET-MAD, 2 runs (193 to 203 atoms): 927 to 1,267 s each on 16 vCPUs (AMD EPYC).", "r²SCAN relaxation in our DFT code, 2 runs (193 to 203 atoms): 224 to 312 s each on 16 vCPUs (AMD EPYC).", "r²SCAN single point in our DFT code (193 atoms): 856 s on 16 vCPUs (AMD EPYC).", "r²SCAN single point in our DFT code (203 atoms): 289 s on 16 vCPUs (AMD EPYC)."]}